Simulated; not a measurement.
{"formula": "Nb3Te4", "space_group": "P6_3/m", "property": "relaxed structure and formation energy", "method": {"name": "r²SCAN+rVV10", "program": "dft", "known_error": "On compounds with a large volume per atom in our tests, it missed measured formation enthalpies by 0.06 eV per atom and volumes by 1.7% on average. Its competing phases and elements may have used any of our builds. Put on one zero, their energies agreed within 0.13 meV per atom in nine of ten, but about one magnetic run in fifty ended in another state."}, "notes": ["A learned potential took the relaxation's first steps, and DFT finished it. No distortion of lower symmetry was looked for, except any that an order of spins or orbitals brings, so the crystal may be unstable against one.", "The values with spin–orbit coupling rest on a further run, with no atom moved. All the others leave it out.", "The hull is built from a list of measured and predicted phases of these elements, in the same method. Most of those were relaxed by a learned potential and then loosely by DFT, which in a few left the potential's cell as it was.", "In our tests the cohesive energies of 22 transition metals missed by 0.4 eV per atom on average, and a compound carries its elements' errors in proportion.", "The states at the Fermi level are averaged over about 0.1 eV.", "A label such as Te1 counts that element's sites, in the structure's order.", "The formation energy is relative to bcc Nb and trigonal Te."], "caution": "Some of these results are doubtful; see the notes after them.", "structure": {"cell": {"a": 10.734, "c": 3.649}, "sites": [["Nb", "6h", 0.4889, 0.1018, 0.25], ["Te", "2c", "1/3", "2/3", 0.25], ["Te", "6h", 0.337, 0.2723, 0.25]], "relaxed_in": "r²SCAN+rVV10", "before_relaxation": {"source": "a measured one from the Crystallography Open Database", "space_group": "P6_3/m", "cell": {"a": 10.671, "c": 3.647}, "sites": [["Nb", "6h", 0.4886, 0.1039, 0.25], ["Te", "2c", "1/3", "2/3", 0.25], ["Te", "6h", 0.3389, 0.2731, 0.25]]}}, "values": {"formation_energy_eV_per_atom": -0.561, "energy_above_hull_meV_per_atom": 0, "cohesive_energy_eV_per_atom": 4.89, "band_gap_eV": 0.0, "states_at_fermi_level_per_eV_per_atom": 0.48, "unenhanced_sommerfeld_coefficient_mJ_per_K2_per_mol_of_atoms": 1.12, "density_g_per_cm3": 7.2, "volume_Å3_per_atom": 26.01, "magnetic_order": "none", "formation_energy_with_spin_orbit_eV_per_atom": -0.553, "band_gap_with_spin_orbit_eV": 0.0, "states_at_fermi_level_with_spin_orbit_per_eV_per_atom": 0.48, "dimensions_of_bonding": 3, "is_polar": false, "nearest_neighbours_Å": {"Nb–Te": 2.78}, "neighbours": {"Nb": "6 Te at 2.78 to 3.00 Å and 2 Nb at 2.95 Å [NbTe₆ octahedron, angles 78 to 116°]", "Te1": "6 Nb at 2.90 Å", "Te2": "4 Nb (1 at 2.78, 2 at 2.79 and 1 at 3.00 Å)"}, "lowest_mixture_of_other_formulas": [{"formula": "Nb2Te3", "space_group": "C2/m", "share_of_atoms": 0.779, "formation_energy_eV_per_atom": -0.538, "structure_is_from": "the Materials Project"}, {"formula": "Nb9Te8", "space_group": "P1", "share_of_atoms": 0.221, "formation_energy_eV_per_atom": -0.492, "structure_is_by_analogy": true}], "energy_above_that_mixture_meV_per_atom": -33}, "measured": ["Measured at an unlisted temperature: a = 10.671 Å and c = 3.647 Å (Selte and Kjekshus, Acta Crystallographica 17, 1568, 1964; COD 2310663). The relaxed volume is 1.2% larger. In the measured cell, the relaxed fractional coordinates put every atom within 0.03 Å of its measured place.", "The measured bulk modulus is 70 ± 5 GPa, by x-ray diffraction under pressure, on a powder (Wunschel et al., Acta Crystallographica Section B: Structural Science, 2001).", "Measured: Sommerfeld coefficient 2.67 mJ/(K²·mol of atoms).", "Measured: band gap 0 eV (Nb3Te4 type, a metal, no gap).", "Measured: volume 25.69 Å³/atom (diffraction)."], "notes_on_the_results": {"notes": ["Through its 6 Te, Nb shares faces with 2 Nb, edges with 4 Nb, and corners with 8 Nb (Nb–Te–Nb 125 to 134°).", "Learned potentials relaxed some other structures of this formula and put them higher, and DFT didn't calculate them, so one may still be lower. The nearest is in space group C2/m, and is estimated to lie about 25 meV per atom higher.", "The relaxed crystal is itself among the listed phases, one from the Materials Project, and the Materials Project or the COD lists a sample in its space group.", "No lower state came from starting with parallel spins."]}, "run_times": {"relaxation_and_ground_state": ["r²SCAN+rVV10 single point, 5 runs (14 atoms): from 16 s to 55 s (both of those: 160 k-points, spin-polarised, light settings) on 4 vCPUs, summing to 3.0 min.", "r²SCAN+rVV10 relaxation (14 atoms, 160 k-points, 6 steps): 4 s on one H100 GPU.", "r²SCAN+rVV10 single point with band energies (14 atoms, 176 k-points, bands at 80 k-points): 14 s on 16 vCPUs (AMD EPYC).", "r²SCAN+rVV10 single point with density of states (14 atoms, 72 k-points, 576-point k-mesh for the density of states): 21 s on 4 vCPUs (Intel Xeon 6975P-C).", "r²SCAN+rVV10+SOC single point with density of states (14 atoms, 72 k-points, 576-point k-mesh for the density of states): 1.9 min on 16 vCPUs (AMD EPYC).", "Together these used 47 vCPU-minutes and 4 s of an H100."]}}